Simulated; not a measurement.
{"formula": "Mg3Ir5Si2", "space_group": "P4/mbm", "property": "relaxed structure and formation energy", "method": {"name": "r²SCAN", "program": "our DFT code", "known_error": "On alloys and other crystals with few anions or none in our tests, it missed measured formation enthalpies by 0.05 eV per atom and volumes by 1.5% on average. Its competing phases and elements may have used any of our builds. Put on one zero, their energies agreed within 0.13 meV per atom in nine of ten, but about one magnetic run in fifty ended in another state."}, "notes": ["A learned potential took the relaxation's first steps, and DFT finished it. No distortion of lower symmetry was looked for, except any that an order of spins or orbitals brings, so the crystal may be unstable against one.", "The values with spin–orbit coupling rest on a further run, with no atom moved. All the others leave it out. In our tests on six compounds, our DFT code and VASP differed by 0.01 eV per atom on average in the coupling's effect on the formation energy.", "The hull is built from a list of measured and predicted phases of these elements, in the same method. Most of those were relaxed by a learned potential and then loosely by DFT, which in a few left the potential's cell as it was.", "In our tests the cohesive energies of 22 transition metals missed by 0.4 eV per atom on average, and a compound carries its elements' errors in proportion.", "The states at the Fermi level are averaged over about 0.1 eV.", "A label such as Mg1 counts that element's sites, in the structure's order.", "The formation energy is relative to hcp Mg, fcc Ir and diamond Si.", "Our list of phases has no other structure of this formula, so none was compared."], "structure": {"cell": {"a": 9.642, "c": 3.222}, "sites": [["Mg", "2a", 0, 0, 0], ["Mg", "4g", 0.1723, 0.6723, 0], ["Ir", "2c", 0, 0.5, 0.5], ["Ir", "8j", 0.071, 0.2069, 0.5], ["Si", "4g", 0.3702, 0.8702, 0]], "relaxed_in": "r²SCAN", "before_relaxation": {"source": "a calculated one from the Alexandria database", "space_group": "P4/mbm", "cell": {"a": 9.621, "c": 3.324}, "sites": [["Mg", "2a", 0, 0, 0], ["Mg", "4g", 0.1722, 0.6722, 0], ["Ir", "2c", 0, 0.5, 0.5], ["Ir", "8j", 0.0711, 0.2075, 0.5], ["Si", "4g", 0.3709, 0.8709, 0]]}}, "values": {"formation_energy_eV_per_atom": -0.554, "energy_above_hull_meV_per_atom": 75, "cohesive_energy_eV_per_atom": 5.56, "band_gap_eV": 0.0, "states_at_fermi_level_per_eV_per_atom": 0.29, "unenhanced_sommerfeld_coefficient_mJ_per_K2_per_mol_of_atoms": 0.69, "density_g_per_cm3": 12.09, "volume_Å3_per_atom": 14.98, "magnetic_order": "none", "formation_energy_with_spin_orbit_eV_per_atom": -0.526, "band_gap_with_spin_orbit_eV": 0.0, "states_at_fermi_level_with_spin_orbit_per_eV_per_atom": 0.31, "dimensions_of_bonding": 3, "is_polar": false, "nearest_neighbours_Å": {"Ir–Si": 2.32, "Mg–Ir": 2.65, "Mg–Si": 2.7}, "neighbours": {"Mg1": "8 Ir at 2.65 Å [cube]", "Mg2": "3 Si (1 at 2.70 and 2 at 2.94 Å), 10 Ir (2 at 2.85, 4 at 2.97 and 4 at 3.07 Å) and 2 Mg at 3.22 Å", "Ir1": "4 Si at 2.39 Å, 4 Mg at 2.85 Å and 4 Ir at 2.91 Å", "Ir2": "2 Si at 2.32 Å (88° apart), 6 Mg (2 at 2.65, 2 at 2.97 and 2 at 3.07 Å) and 4 Ir (1 at 2.91, 2 at 2.98 and 1 at 3.03 Å)", "Si": "6 Ir (4 at 2.32 and 2 at 2.39 Å) and 3 Mg (1 at 2.70 and 2 at 2.94 Å)"}, "shortest_distances_of_other_pairs_Å": {"Si–Si": 3.22}, "lowest_mixture_of_other_formulas": [{"formula": "Mg2Ir3Si", "space_group": "Cmmm", "share_of_atoms": 0.814, "formation_energy_eV_per_atom": -0.611, "structure_is_by_analogy": true}, {"formula": "Mg4Ir13Si9", "space_group": "Pmmn", "share_of_atoms": 0.186, "formation_energy_eV_per_atom": -0.713, "structure_is_by_analogy": true}], "energy_above_that_mixture_meV_per_atom": 75}, "notes_on_the_results": {"notes": ["The relaxed crystal is itself among the listed phases, one from Alexandria.", "No lower state came from starting with parallel spins.", "Its electrons could fill whole bands, but these overlap the next by at least 1.75 eV."]}, "run_times": {"relaxation_and_ground_state": ["The learned potential PET-MAD, first guess at the structure, which DFT may not use (20 atoms): 13 s on 4 vCPUs (AMD EPYC).", "Our DFT code, r²SCAN single point, 4 runs (20 atoms): from 11 s (108 k-points, light settings) to 55 s (108 k-points, spin-polarised, light settings) on 4 vCPUs, summing to 2.2 min.", "Our DFT code, r²SCAN single point (20 atoms, 288 k-points): 17 s on 16 vCPUs (Intel Xeon).", "Our DFT code, r²SCAN relaxation, 2 runs (20 atoms): 14 s (126 k-points, 7 steps) and 31 s (288 k-points, 4 steps) on 16 vCPUs (Intel Xeon).", "Our DFT code, r²SCAN single point with band energies (20 atoms, 144 k-points, bands at 108 k-points): 21 s on 16 vCPUs (Intel Xeon).", "Our DFT code, r²SCAN single point with density of states (20 atoms, 81 k-points, 648-point k-mesh for the density of states): 21 s on 16 vCPUs (Intel Xeon).", "Our DFT code, r²SCAN+SOC single point with density of states (20 atoms, 81 k-points, 648-point k-mesh for the density of states): 58 s on 16 vCPUs (Intel Xeon).", "Together these used 53 vCPU-minutes."]}}